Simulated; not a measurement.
{"formula": "CrSb2F", "space_group": "I4/mmm", "property": "band gap", "method": {"name": "HSE06, without phonons or spin–orbit coupling", "program": "dft", "known_error": "In our tests HSE06 left no gap in two magnets that are measured to have one of about 1 eV or more."}, "notes": ["The calculation keeps the crystal's symmetry, so it could miss a gap that needs orbitals or charges to order, or atoms to pair.", "The remaining notes are on the crystal's structure and ground state.", "r²SCAN can give a metal moments that are too large, or that the real one lacks, and can choose the wrong order."], "caution": "The crystal's structure or ground state is in some doubt; see the notes after the results.", "structure": {"cell": {"a": 4.499, "c": 7.215}, "sites": [["Cr", "2a", 0, 0, 0], ["Sb", "4d", 0, 0.5, 0.25], ["F", "2b", 0, 0, 0.5]], "relaxed_in": "r²SCAN", "starting_structure": "a calculated one from the Alexandria database"}, "values": {"band_gap_eV": 0.0}, "ground_state": {"method": "r²SCAN", "program": "dft", "energy_above_hull_meV_per_atom": 594, "band_gap_eV": 0.0, "band_gap_with_spin_orbit_eV": 0.0, "magnetic_order": "antiferromagnetic"}, "notes_on_the_results": {"notes": ["The remaining notes are on the crystal's structure and ground state.", "The crystal's relaxation began in space group Fm-3m with 4 atoms in the primitive cell, and didn't keep that symmetry.", "Against the structure on which the magnetic orders were first compared, the lowest one's relaxation strains the crystal by up to 8.3%."]}, "run_times": {"this_property": ["HSE06 single point with band energies, 2 runs (8 atoms, 108 k-points, bands at 9 k-points, spin-polarised): 29 to 41 s each on 16 vCPUs (AMD EPYC).", "PBEsol+U single point, 2 runs (8 atoms, 18 k-points, spin-polarised): 6 s each on 4 vCPUs (AMD EPYC).", "PBEsol+U search for the lowest filling of the orbitals (8 atoms, 18 k-points, spin-polarised, light settings): 3 s on 4 vCPUs (AMD EPYC).", "Together these used 20 vCPU-minutes."]}}